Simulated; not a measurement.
{"series": "O (between the sites) paired with another guest in Cu", "what_changes": "the other guest", "about": "These values are gathered from the members' own records, and the series may have further members that aren't given here. A pair of members is compared in the methods that have both. The methods disagree on it if two put it in opposite orders, each by more than any stated margin, and it's otherwise too close to tell if one is within that margin. Signs are counted likewise. A percentage is null where the mean size is within the margin. Agreement between methods doesn't show that they're right.", "quantities": [{"quantity": "the greatest binding energy among the forms calculated, positive where the two attract, in eV", "methods_and_checks": ["Plane-wave PAW DFT in VASP 6.6.1, at 0 K and with no zero-point energy, in one periodic supercell of the ideal crystal. The learned potential PET-MAD proposed starts, and r²SCAN relaxed them. PBEsol and RPBE are single points on those structures, scaled to each one's own volume, and might themselves prefer others. All three share r²SCAN's corrections for a denser k-mesh and for elastic images. Against five measured pairs of substitutional metals in Cu and Ag, r²SCAN's mean error is 0.03 eV (29%), and it missed our mark on their differences, so close members may be out of order. It binds six measured pairs with interstitial guests in Nb and Ta 8 to 80% too weakly, which met our mark for two interstitials, and missed it for an interstitial with a substitutional guest. Compounds haven't been checked. In three tests in Al and Cu, a larger cell moved r²SCAN's values by 0.001 to 0.08 eV (2 to 60%)."], "members": [{"member": "Ag (in place of Cu)", "note": "r²SCAN's are 3.01 Å apart.", "r²SCAN": 0.132, "PBEsol": 0.119, "RPBE": 0.105}, {"member": "Al (in place of Cu)", "note": "r²SCAN's are 1.77 Å apart.", "r²SCAN": 0.661, "PBEsol": 0.648, "RPBE": 0.693}, {"member": "B (between the sites)", "note": "r²SCAN's are 1.35 Å apart. Its own record lists doubts.", "r²SCAN": 0.213, "PBEsol": 0.247, "RPBE": 0.41}, {"member": "C (between the sites)", "note": "r²SCAN's are 3.75 Å apart. Its own record lists doubts.", "r²SCAN": 0.117, "PBEsol": 0.1, "RPBE": 0.114}, {"member": "Cl (in place of Cu)", "note": "r²SCAN's are 2.57 Å apart.", "r²SCAN": 0.532, "PBEsol": 0.473, "RPBE": 0.444}, {"member": "Co (in place of Cu)", "note": "r²SCAN's are 1.91 Å apart. Its own record lists doubts.", "r²SCAN": 0.199, "PBEsol": 0.277, "RPBE": 0.235}, {"member": "F (in place of Cu)", "note": "r²SCAN's are 2.48 Å apart. Its own record lists doubts.", "r²SCAN": 0.765, "PBEsol": 0.737, "RPBE": 0.631}, {"member": "Ge (in place of Cu)", "note": "r²SCAN's are 4.02 Å apart. Its own record lists doubts.", "r²SCAN": -0.002, "PBEsol": -0.002, "RPBE": 0.017}, {"member": "H (between the sites)", "note": "r²SCAN's are 2.64 Å apart.", "r²SCAN": 0.043, "PBEsol": 0.027, "RPBE": 0.038}, {"member": "Ir (in place of Cu)", "note": "r²SCAN's are 4.07 Å apart.", "r²SCAN": -0.004, "PBEsol": -0.01, "RPBE": 0.002}, {"member": "Mg (in place of Cu)", "note": "r²SCAN's are 1.90 Å apart.", "r²SCAN": 0.794, "PBEsol": 0.75, "RPBE": 0.731}, {"member": "Mn (in place of Cu)", "note": "r²SCAN's are 1.90 Å apart.", "r²SCAN": 0.478, "PBEsol": 0.531, "RPBE": 0.485}, {"member": "Mo (in place of Cu)", "note": "r²SCAN's are 1.91 Å apart.", "r²SCAN": 0.687, "PBEsol": 0.73, "RPBE": 0.728}, {"member": "N (between the sites)", "note": "r²SCAN's are 3.71 Å apart. Its own record lists doubts.", "r²SCAN": 0.079, "PBEsol": 0.059, "RPBE": 0.078}, {"member": "Ni (in place of Cu)", "note": "r²SCAN's are 1.87 Å apart.", "r²SCAN": 0.088, "PBEsol": 0.076, "RPBE": 0.052}, {"member": "O (between the sites)", "note": "r²SCAN's are 2.54 Å apart.", "r²SCAN": 0.344, "PBEsol": 0.316, "RPBE": 0.274}, {"member": "P (in place of Cu)", "note": "r²SCAN's are 1.64 Å apart. Its own record lists doubts.", "r²SCAN": 0.465, "PBEsol": 0.505, "RPBE": 0.555}, {"member": "Rh (in place of Cu)", "note": "r²SCAN's are 4.06 Å apart.", "r²SCAN": -0.004, "PBEsol": -0.008, "RPBE": 0.001}, {"member": "Ru (in place of Cu)", "note": "r²SCAN's are 2.00 Å apart.", "r²SCAN": 0.023, "PBEsol": 0.044, "RPBE": 0.031}, {"member": "S (in place of Cu)", "note": "r²SCAN's are 3.19 Å apart.", "r²SCAN": 0.249, "PBEsol": 0.192, "RPBE": 0.253}, {"member": "Si (in place of Cu)", "note": "r²SCAN's are 1.67 Å apart.", "r²SCAN": 0.644, "PBEsol": 0.646, "RPBE": 0.758}, {"member": "Ta (in place of Cu)", "note": "r²SCAN's are 1.91 Å apart.", "r²SCAN": 1.006, "PBEsol": 0.993, "RPBE": 1.043}, {"member": "Ti (in place of Cu)", "note": "r²SCAN's are 1.82 Å apart.", "r²SCAN": 1.327, "PBEsol": 1.311, "RPBE": 1.313}, {"member": "V (in place of Cu)", "note": "r²SCAN's are 1.80 Å apart.", "r²SCAN": 1.037, "PBEsol": 1.163, "RPBE": 1.065}, {"member": "W (in place of Cu)", "note": "r²SCAN's are 1.90 Å apart.", "r²SCAN": 0.659, "PBEsol": 0.695, "RPBE": 0.726}, {"member": "Zn (in place of Cu)", "note": "r²SCAN's are 1.98 Å apart.", "r²SCAN": 0.073, "PBEsol": 0.061, "RPBE": 0.091}, {"member": "Zr (in place of Cu)", "note": "r²SCAN's are 1.97 Å apart.", "r²SCAN": 1.16, "PBEsol": 1.131, "RPBE": 1.167}], "agreement": {"margin": 0.02, "all methods": {"on_each_member's_sign": {"agree": 24, "disagree": 0, "too_close_to_tell": 3}, "on_each_pair's_order": {"agree": 317, "disagree": 15, "too_close_to_tell": 19}}, "PBEsol against r²SCAN": {"on_each_member's_sign": {"agree": 24, "disagree": 0, "too_close_to_tell": 3}, "on_each_pair's_order": {"agree": 328, "disagree": 5, "too_close_to_tell": 18}, "mean_difference": 0.0017, "mean_absolute_difference_as_percent_of_the_mean_size": 7.0, "mean_absolute_difference_in_changes_between_members_as_percent_of_their_mean_size": 9.8}, "RPBE against r²SCAN": {"on_each_member's_sign": {"agree": 24, "disagree": 0, "too_close_to_tell": 3}, "on_each_pair's_order": {"agree": 321, "disagree": 10, "too_close_to_tell": 20}, "mean_difference": 0.0102, "mean_absolute_difference_as_percent_of_the_mean_size": 9.8, "mean_absolute_difference_in_changes_between_members_as_percent_of_their_mean_size": 15.0}}}, {"quantity": "the binding energy of the closest form calculated (r²SCAN's lowest of any within 0.15 Å of the least distance), positive where the two attract, in eV", "methods_and_checks": ["Plane-wave PAW DFT in VASP 6.6.1, at 0 K and with no zero-point energy, in one periodic supercell of the ideal crystal. The learned potential PET-MAD proposed starts, and r²SCAN relaxed them. PBEsol and RPBE are single points on those structures, scaled to each one's own volume, and might themselves prefer others. All three share r²SCAN's corrections for a denser k-mesh and for elastic images. Against five measured pairs of substitutional metals in Cu and Ag, r²SCAN's mean error is 0.03 eV (29%), and it missed our mark on their differences, so close members may be out of order. It binds six measured pairs with interstitial guests in Nb and Ta 8 to 80% too weakly, which met our mark for two interstitials, and missed it for an interstitial with a substitutional guest. Compounds haven't been checked. In three tests in Al and Cu, a larger cell moved r²SCAN's values by 0.001 to 0.08 eV (2 to 60%)."], "members": [{"member": "Ag (in place of Cu)", "note": "r²SCAN's are 2.26 Å apart.", "r²SCAN": -0.254, "PBEsol": -0.272, "RPBE": -0.203}, {"member": "Al (in place of Cu)", "note": "r²SCAN's are 1.77 Å apart.", "r²SCAN": 0.661, "PBEsol": 0.648, "RPBE": 0.693}, {"member": "B (between the sites)", "note": "r²SCAN's are 1.35 Å apart. Its own record lists doubts.", "r²SCAN": 0.213, "PBEsol": 0.247, "RPBE": 0.41}, {"member": "C (between the sites)", "note": "r²SCAN's are 2.75 Å apart. Its own record lists doubts.", "r²SCAN": -0.111, "PBEsol": -0.131, "RPBE": -0.112}, {"member": "Cl (in place of Cu)", "note": "r²SCAN's are 2.57 Å apart.", "r²SCAN": 0.532, "PBEsol": 0.473, "RPBE": 0.444}, {"member": "Co (in place of Cu)", "note": "r²SCAN's are 1.91 Å apart. Its own record lists doubts.", "r²SCAN": 0.199, "PBEsol": 0.277, "RPBE": 0.235}, {"member": "F (in place of Cu)", "note": "r²SCAN's are 2.48 Å apart. Its own record lists doubts.", "r²SCAN": 0.765, "PBEsol": 0.737, "RPBE": 0.631}, {"member": "Ge (in place of Cu)", "note": "r²SCAN's are 1.87 Å apart. Its own record lists doubts.", "r²SCAN": -0.115, "PBEsol": -0.063, "RPBE": 0.014}, {"member": "H (between the sites)", "note": "r²SCAN's are 2.64 Å apart.", "r²SCAN": 0.043, "PBEsol": 0.027, "RPBE": 0.038}, {"member": "Ir (in place of Cu)", "note": "r²SCAN's are 2.08 Å apart.", "r²SCAN": -0.499, "PBEsol": -0.46, "RPBE": -0.438}, {"member": "Mg (in place of Cu)", "note": "r²SCAN's are 1.90 Å apart.", "r²SCAN": 0.794, "PBEsol": 0.75, "RPBE": 0.731}, {"member": "Mn (in place of Cu)", "note": "r²SCAN's are 1.90 Å apart.", "r²SCAN": 0.478, "PBEsol": 0.531, "RPBE": 0.485}, {"member": "Mo (in place of Cu)", "note": "r²SCAN's are 1.91 Å apart.", "r²SCAN": 0.687, "PBEsol": 0.73, "RPBE": 0.728}, {"member": "N (between the sites)", "note": "r²SCAN's are 2.67 Å apart. Its own record lists doubts.", "r²SCAN": 0.049, "PBEsol": 0.018, "RPBE": 0.023}, {"member": "Ni (in place of Cu)", "note": "r²SCAN's are 1.87 Å apart.", "r²SCAN": 0.088, "PBEsol": 0.076, "RPBE": 0.052}, {"member": "O (between the sites)", "note": "r²SCAN's are 2.54 Å apart.", "r²SCAN": 0.344, "PBEsol": 0.316, "RPBE": 0.274}, {"member": "P (in place of Cu)", "note": "r²SCAN's are 1.64 Å apart. Its own record lists doubts.", "r²SCAN": 0.465, "PBEsol": 0.505, "RPBE": 0.555}, {"member": "Rh (in place of Cu)", "note": "r²SCAN's are 2.06 Å apart.", "r²SCAN": -0.257, "PBEsol": -0.234, "RPBE": -0.231}, {"member": "Ru (in place of Cu)", "note": "r²SCAN's are 2.00 Å apart.", "r²SCAN": 0.023, "PBEsol": 0.044, "RPBE": 0.031}, {"member": "S (in place of Cu)", "note": "r²SCAN's are 2.64 Å apart.", "r²SCAN": 0.229, "PBEsol": 0.182, "RPBE": 0.253}, {"member": "Si (in place of Cu)", "note": "r²SCAN's are 1.67 Å apart.", "r²SCAN": 0.644, "PBEsol": 0.646, "RPBE": 0.758}, {"member": "Ta (in place of Cu)", "note": "r²SCAN's are 1.91 Å apart.", "r²SCAN": 1.006, "PBEsol": 0.993, "RPBE": 1.043}, {"member": "Ti (in place of Cu)", "note": "r²SCAN's are 1.82 Å apart.", "r²SCAN": 1.327, "PBEsol": 1.311, "RPBE": 1.313}, {"member": "V (in place of Cu)", "note": "r²SCAN's are 1.80 Å apart.", "r²SCAN": 1.037, "PBEsol": 1.163, "RPBE": 1.065}, {"member": "W (in place of Cu)", "note": "r²SCAN's are 1.90 Å apart.", "r²SCAN": 0.659, "PBEsol": 0.695, "RPBE": 0.726}, {"member": "Zn (in place of Cu)", "note": "r²SCAN's are 1.98 Å apart.", "r²SCAN": 0.073, "PBEsol": 0.061, "RPBE": 0.091}, {"member": "Zr (in place of Cu)", "note": "r²SCAN's are 1.97 Å apart.", "r²SCAN": 1.16, "PBEsol": 1.131, "RPBE": 1.167}], "agreement": {"margin": 0.02, "all methods": {"on_each_member's_sign": {"agree": 25, "disagree": 0, "too_close_to_tell": 2}, "on_each_pair's_order": {"agree": 320, "disagree": 16, "too_close_to_tell": 15}}, "PBEsol against r²SCAN": {"on_each_member's_sign": {"agree": 26, "disagree": 0, "too_close_to_tell": 1}, "on_each_pair's_order": {"agree": 331, "disagree": 5, "too_close_to_tell": 15}, "mean_difference": 0.00596, "mean_absolute_difference_as_percent_of_the_mean_size": 7.3, "mean_absolute_difference_in_changes_between_members_as_percent_of_their_mean_size": 8.8}, "RPBE against r²SCAN": {"on_each_member's_sign": {"agree": 26, "disagree": 0, "too_close_to_tell": 1}, "on_each_pair's_order": {"agree": 323, "disagree": 9, "too_close_to_tell": 19}, "mean_difference": 0.0199, "mean_absolute_difference_as_percent_of_the_mean_size": 11.1, "mean_absolute_difference_in_changes_between_members_as_percent_of_their_mean_size": 13.9}}}]}